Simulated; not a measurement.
{"material": "amorphous As₄₄Ge₂₆Te₂₁Se₉", "family": "selector and phase-change alloys", "design": {"base": "As", "second": "Ge", "second_percent": 26, "third": "Te", "third_percent": 21, "fourth": "Se", "fourth_percent": 9}, "nominal_atomic_percent": {"As": 44.0, "Ge": 26.0, "Se": 9.0, "Te": 21.0}, "method": "One cell of this glass, which learned potentials quenched from the melt and DFT then relaxed. One cell's values scatter about the glass's. The melts were cooled under a load, which was chosen to bring six trial glasses near their measured densities. So fast a quench leaves more disorder than a real glass has, and the composition may really crystallise or unmix. VASP then calculated the cells in r²SCAN+rVV10 at one k-point, without spin. A cell counts as relaxed if no force is over 0.15 eV/Å. A learned potential proposes how the ions follow a strain or a field, and directions in which it slides are pinned. That can leave one cell's modulus a fifth too high. The moduli are Voigt's averages, an upper bound. Neighbours are counted within 0.4 Å of the sum of their covalent radii but not across four-membered rings, and their means are over the atoms. The mean bond length averages each kind of bond's median. The formation energy is from the elements' crystals and molecules, whose runs had their own cutoff and k-meshes, with no correction. The electrons' responses are plain r²SCAN's. The spectrum is of independent electrons on a finer mesh, with the empty bands raised by HSE06's shift. Tauc's line is fitted where α is 100,000 to 400,000 per cm. The index is at 1550 nm, from that spectrum alone. The index leaves out the defects' absorption, below the Tauc gap or under 0.25 eV in r²SCAN. A nearly gapless cell's index can be a fifth from the others'.", "check_against_measurements": {"summary": "Against measurements on chalcogenide films and glasses, this method's mean error, and its root-mean-square error in a change, were: density 3% low and 4% (32 cases, and 1 with no value); Young's modulus 14% low and 20% (32 cases); index 7% high and 11% (18 cases); dielectric constant κ 4% high and 24% (8 cases, and 2 with no value); Tauc gap 22% low and 29% (27 cases). Over amorphous materials of all sorts, they were 1% high and 2% for 50 bond lengths, and 1% high and 13% for 53 coordination numbers. Between like materials the Tauc gap did no better than predicting no change. There were too few cases to judge dielectric constant κ. No formation energy or thermal conductivity was compared.", "properties": {"density": {"bar": "met", "least_change_taken_as_resolved": "10%"}, "Young's modulus": {"bar": "missed, with an error in a change of 20%, against a bar of 13% and 44% for predicting no change", "least_change_taken_as_resolved": "22%"}, "refractive index": {"bar": "missed, with an error in a change of 11%, against a bar of 3.5% and 22% for predicting no change", "least_change_taken_as_resolved": "13%"}, "mean bond length": {"bar": "missed, with an error in a change of 2.7% among films, against a bar of 2% and 22% for predicting no change", "least_change_taken_as_resolved": "4%"}, "mean coordination number": {"bar": "missed, with an error in a change of 13% (15% among films), against a bar of 10% and 69% for predicting no change", "least_change_taken_as_resolved": "17%"}}, "failed": {"Tauc gap, between like materials": "an error in a change of 29%, against a bar of 9% and 24% for predicting no change"}}, "atoms_in_the_cell": {"As": 44, "Ge": 26, "Se": 9, "Te": 21}, "density_g_per_cm3": 4.919, "youngs_modulus_gpa": 25.466, "mean_coordination": 2.98, "mean_bond_length_angstrom": 2.526, "formation_energy_ev_per_atom": 0.055, "bulk_modulus_gpa": 20.771, "shear_modulus_gpa": 9.827, "failures": [], "structure_from_the_learned_potential": {"cubic_cell_side_angstrom": 14.24, "positions_angstrom": {"As": [[3.301, 10.66, 3.712], [9.555, 6.384, 1.291], [9.134, 6.736, 4.683], [7.883, 4.841, 7.89], [2.914, 3.751, 0.041], [1.021, 11.232, 10.083], [2.452, 13.605, 8.983], [4.029, 6.383, 2.776], [2.928, 12.244, 6.958], [4.441, 4.356, 10.51], [11.175, 6.932, 9.829], [2.68, 4.793, 12.044], [9.876, 8.776, 0.734], [0.1, 10.96, 4.364], [5.841, 4.775, 2.195], [12.43, 12.33, 5.202], [2.063, 7.166, 12.381], [9.047, 8.642, 12.651], [10.007, 5.613, 6.684], [10.067, 12.226, 0.002], [0.298, 1.243, 1.832], [6.125, 5.621, 6.299], [13.429, 2.852, 12.566], [0.718, 4.387, 3.14], [7.207, 4.677, 4.259], [2.003, 5.669, 1.364], [12.961, 11.535, 7.491], [1.793, 12.677, 4.001], [7.219, 6.01, 0.481], [3.428, 7.731, 10.37], [9.571, 14.003, 3.681], [5.382, 8.038, 11.848], [3.985, 7.7, 13.894], [6.093, 2.093, 13.741], [13.636, 7.313, 9.956], [7.47, 7.691, 6.273], [10.292, 9.099, 8.933], [7.103, 0.05, 0.453], [11.457, 10.901, 10.196], [9.338, 0.252, 13.642], [13.787, 11.725, 1.466], [1.413, 13.288, 1.662], [6.157, 5.687, 11.577], [11.189, 7.612, 12.158]], "Ge": [[13.509, 9.636, 10.823], [7.91, 1.14, 2.551], [9.875, 10.902, 12.115], [7.925, 3.74, 14.071], [12.585, 3.556, 7.572], [6.47, 2.314, 4.301], [12.369, 13.062, 14.233], [2.214, 2.282, 6.365], [10.722, 5.608, 13.449], [0.973, 12.565, 12.158], [13.756, 7.641, 7.544], [10.669, 13.655, 7.676], [2.906, 4.726, 4.216], [3.216, 10.039, 0.16], [7.986, 12.433, 4.678], [8.468, 0.028, 11.338], [11.903, 9.299, 7.049], [8.081, 10.137, 3.776], [13.949, 5.422, 6.449], [0.94, 10.801, 6.675], [3.191, 10.163, 10.404], [9.754, 0.979, 5.865], [14.036, 1.655, 6.755], [6.043, 13.509, 7.214], [0.926, 10.87, 13.918], [1.138, 2.034, 13.863]], "Se": [[2.035, 9.087, 2.481], [5.691, 13.091, 4.754], [1.67, 8.604, 7.191], [13.86, 6.24, 4.189], [6.204, 9.066, 4.794], [13.007, 13.465, 11.976], [13.642, 9.228, 13.199], [13.085, 0.432, 4.905], [12.269, 0.947, 1.112]], "Te": [[0.732, 3.759, 10.646], [9.459, 3.083, 1.874], [4.562, 10.63, 8.193], [10.94, 3.416, 5.409], [7.498, 9.761, 1.25], [2.356, 4.914, 6.886], [4.405, 11.406, 12.294], [10.526, 9.145, 4.648], [14.18, 0.134, 8.815], [10.145, 1.104, 9.672], [6.372, 1.608, 11.187], [4.691, 11.56, 1.692], [7.383, 6.894, 9.527], [7.801, 11.824, 10.864], [9.49, 3.858, 12.005], [3.816, 1.49, 8.231], [13.073, 4.821, 0.022], [3.783, 2.171, 4.065], [8.507, 12.016, 7.236], [7.322, 1.734, 6.711], [2.62, 0.338, 12.503]]}}, "structure_relaxed_by_dft": {"cubic_cell_side_angstrom": 14.252, "positions_angstrom": {"As": [[3.35, 10.672, 3.847], [9.5, 6.286, 1.186], [9.015, 6.436, 4.428], [7.792, 4.752, 7.849], [2.963, 3.739, 0.056], [1.048, 11.242, 10.127], [2.475, 13.656, 9.057], [4.077, 6.205, 2.845], [2.981, 12.333, 7.003], [4.604, 4.334, 10.586], [11.131, 7.002, 9.739], [2.761, 4.786, 12.039], [9.919, 8.676, 0.731], [0.098, 11.008, 4.386], [5.881, 4.633, 2.169], [12.487, 12.498, 5.214], [2.086, 7.163, 12.413], [9.024, 8.654, 12.682], [9.919, 5.496, 6.516], [10.133, 12.214, 0.005], [0.304, 1.29, 1.898], [6.095, 5.586, 6.244], [13.466, 2.809, 12.601], [0.535, 4.524, 3.042], [7.226, 4.579, 4.236], [2.058, 5.684, 1.331], [12.986, 11.783, 7.54], [1.798, 12.712, 4.079], [7.155, 5.951, 0.377], [3.438, 7.714, 10.379], [9.655, 14.024, 3.607], [5.411, 8.103, 11.839], [4.037, 7.634, 13.888], [6.097, 2.0, 13.691], [13.566, 7.375, 9.849], [7.605, 7.559, 6.191], [10.277, 9.226, 8.948], [7.183, 14.24, 0.384], [11.49, 10.952, 10.237], [9.439, 0.238, 13.638], [13.881, 11.781, 1.504], [1.472, 13.355, 1.709], [6.323, 5.795, 11.542], [11.162, 7.629, 12.106]], "Ge": [[13.527, 9.658, 10.845], [7.87, 1.128, 2.54], [9.908, 10.901, 12.142], [7.923, 3.668, 14.012], [12.509, 3.675, 7.592], [6.221, 2.212, 4.185], [12.447, 13.053, 0.012], [2.068, 2.405, 6.596], [10.686, 5.566, 13.331], [1.099, 12.532, 12.24], [13.654, 7.846, 7.454], [10.702, 13.618, 7.606], [2.728, 4.583, 4.169], [3.173, 9.889, 0.347], [8.089, 12.493, 4.662], [8.581, 0.031, 11.326], [11.83, 9.572, 7.031], [8.165, 10.16, 3.932], [13.816, 5.584, 6.382], [0.941, 10.943, 6.699], [3.195, 10.153, 10.456], [9.76, 0.922, 5.827], [13.963, 1.721, 6.925], [6.084, 13.58, 7.176], [0.968, 10.817, 13.976], [1.171, 2.019, 13.926]], "Se": [[2.119, 9.024, 2.612], [5.785, 13.128, 4.699], [1.62, 8.733, 7.26], [13.803, 6.431, 4.119], [6.279, 9.202, 5.062], [13.117, 13.415, 12.025], [13.598, 9.249, 13.206], [13.344, 0.529, 4.916], [12.307, 0.936, 1.108]], "Te": [[0.748, 3.744, 10.703], [9.464, 3.062, 1.796], [4.542, 10.639, 8.238], [10.982, 3.318, 5.374], [7.551, 9.551, 1.465], [2.226, 5.067, 6.805], [4.389, 11.36, 12.391], [10.583, 9.18, 4.609], [14.209, 0.179, 8.972], [10.354, 1.037, 9.659], [6.502, 1.635, 11.12], [4.698, 11.486, 1.741], [7.391, 6.939, 9.341], [7.833, 11.871, 10.877], [9.433, 3.817, 11.874], [3.715, 1.639, 8.434], [13.008, 4.796, 14.242], [3.096, 1.964, 4.189], [8.495, 12.047, 7.26], [7.359, 1.75, 6.616], [2.714, 0.332, 12.586]]}}, "run_times": ["melt and quench on a learned NEP in LAMMPS, and an anneal on PET-MAD-S 1.6, 6 runs (100 atoms): 878 to 1,675 s each on 4 vCPUs (AMD EPYC, Intel Xeon).", "r²SCAN+rVV10 relaxation in VASP, 6 runs (100 atoms): 487 to 1,900 s each on 16 vCPUs (AMD EPYC, Intel Xeon).", "r²SCAN response to a field in VASP, 3 runs (100 atoms): 2,538 to 4,106 s each on 16 vCPUs (AMD EPYC).", "r²SCAN+rVV10 force constants in VASP, 3 runs (100 atoms): 570 to 620 s each on 16 vCPUs (AMD EPYC).", "r²SCAN+rVV10 elastic constants in VASP, 6 runs (100 atoms): 1,018 to 1,243 s each on 16 vCPUs (AMD EPYC, Intel Xeon).", "HSE06 levels in VASP, 4 runs (100 atoms): 140 to 220 s each on 16 vCPUs (AMD EPYC).", "r²SCAN optical spectrum in VASP, 4 runs (100 atoms): 461 to 1,044 s each on 16 vCPUs (AMD EPYC, Intel Xeon).", "r²SCAN response to a field in VASP, with no result: 136 s on 16 vCPUs (AMD EPYC)."]}